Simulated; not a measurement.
{"reaction": "B(CF3)Cl2 → B(CF3)Cl + Cl", "what": "Loss of Cl from dichloro(trifluoromethyl)borane as a radical, in the gas", "ligands": {"CF3": "trifluoromethyl"}, "about": "Each species is calculated as one uncharged molecule in vacuum, in its lowest form found, whatever its form in a real solid, liquid or vapour. Molecules are chosen to fill series, and some have never been made.", "series": ["Loss of Cl from M(CF3)Cl2 as a radical, in the gas", "Loss of X from B(CF3)X2 as a radical, in the gas", "Loss of Cl from BCl2Z as a radical, in the gas"], "method": {"program": "The DFT code, in Gaussian basis sets, with all electrons and scalar relativity (X2C).", "structures": "Shapes, conformers and spins were searched with the learned potential OrbMol-v2. The lowest few of each spin were then relaxed in PBE0-D3(BJ), which also gave the harmonic vibrations. That used x2c-TZVPPall on C and H, and the energies' basis on other atoms.", "energies": "Single points on those structures, each with a search for lower electronic states, in x2c-TZVPPall (quadruple zeta from K on) with added diffuse functions, and with no counterpoise correction. Open shells are unrestricted, and so is a singlet where that lowers it. Each species has the spin that is lowest in ωB97M-V, which is the main method. ωB97M(2) is a double hybrid.", "CCSD(T)": "On restricted Hartree–Fock orbitals, in x2c-TZVPPall, plus MP2's change on going to x2c-QZVPPall with added diffuse functions. Hf to Hg instead have cc-pwCVTZ-PP and cc-pwCVQZ-PP, with core potentials. The valence is correlated, with any shells just under it, and the rest is frozen. It isn't extrapolated to a complete basis.", "thermal_terms": "An ideal gas at 1 bar, of rigid rotors with PBE0-D3(BJ)'s unscaled harmonic vibrations. The entropy of modes under about 100 cm⁻¹ is damped by Grimme's formula. Only one conformer counts, so entropies and free energies of floppy molecules are rough. All the methods share these terms, and the spin–orbit shift.", "charges_and_bond_orders": "Intrinsic charges and spin populations come from the DFT code's own form of intrinsic atomic orbitals, and bond orders are Wiberg–Mayer indices in similar orbitals.", "spin_orbit_coupling": "Only degenerate radicals' first-order lowering is counted, from their PBE0 orbitals, or for a free atom from the DFT code's built-in PBE atom."}, "check_against_measurements": "This reaction counts as unchecked, as the check had too few cases like it. On 36 measured main-group bond enthalpies (nearly all to H, halogens or alkyls, and none of them to Ga or In), ωB97M-V is off by a mean of 10 kJ/mol (3.1%), and passes the marks that were set beforehand.", "check_of_the_search": "Of 139 random reactions that were searched again, with 2.5 times the effort and other random starts, 0 of 263 species and 2 of 32 saddles came out over 4 kJ/mol lower. The largest fall in a barrier was 41 kJ/mol (13%). The reaction enthalpies moved by a mean of 0.1 kJ/mol (0.04%). That leaves out 1 whose repeat hadn't ended.", "products_less_reactants": {"enthalpy_at_298_K_kJ_per_mol": {"ωB97M-V": 518.6, "PBE0-D3(BJ)": 503.8, "r²SCAN-D4": 498.7, "ωB97M(2)": 512.8, "CCSD(T)": 504.2}, "agreement": "The 5 values agree on its sign. They span 20 kJ/mol, or 4% of ωB97M-V's.", "its_parts_kJ_per_mol": {"ωB97M-V electronic energy": 527.5, "spin–orbit shift": -3.7, "PBE0-D3(BJ) zero-point energy": -8.4, "heating to 298 K": 3.2}, "PBE0-D3(BJ)_entropy_at_298_K_J_per_mol_K": 142, "ωB97M-V_Gibbs_energy_at_1_bar_kJ_per_mol": {"298 K": 476, "500 K": 447, "700 K": 418}, "D3(BJ)_dispersion's_part_of_PBE0's_value_kJ_per_mol": 5.4}, "the_broken_bond_in_PBE0-D3(BJ)": {"ligand": "Cl", "distances_Å": {"B–Cl": 1.723}, "bond_order": 1.29, "relaxed_force_constant_N_per_m": 389, "ligand's_intrinsic_charge_e": -0.01, "ligand's_Bader_charge_e": -0.68, "electronic_energy_to_part_the_unrelaxed_fragments_kJ_per_mol": 514, "their_relaxation_afterwards_kJ_per_mol": {"the rest": -2, "the ligand": 0}}, "ceilings_on_the_rate": {"method": "A rough ceiling, as no path was searched: the equilibrium constant, times the rate at which the two products would rejoin if every collision of hard spheres 5 Å across did so, and at most kT/h. A barrier to rejoining, a change of spin or the need to line up makes the real rate lower, perhaps by powers of ten. It's the forward rate alone, in the high-pressure limit, so a small molecule at a reactor's pressure can be far slower, and a surface far faster. The rates aren't checked against measurements, and an error of 10 kJ/mol changes one 8-fold at 300 °C. The methods share their entropies, whose error can be tenfold too, and isn't in the spread.", "200 °C": {"log10_of_the_rate_per_s": {"ωB97M-V": -39.9, "PBE0-D3(BJ)": -38.3, "r²SCAN-D4": -37.7, "ωB97M(2)": -39.3, "CCSD(T)": -38.3}, "spread_across_methods_in_powers_of_ten": 2.2, "in_ωB97M-V": {"set_by": "the products' parting", "ΔH_kJ_per_mol": 519, "log10_of_the_prefactor_of_exp(−ΔH/RT)_per_s": 17.4}}, "300 °C": {"log10_of_the_rate_per_s": {"ωB97M-V": -29.9, "PBE0-D3(BJ)": -28.6, "r²SCAN-D4": -28.1, "ωB97M(2)": -29.4, "CCSD(T)": -28.6}, "spread_across_methods_in_powers_of_ten": 1.8, "in_ωB97M-V": {"set_by": "the products' parting", "ΔH_kJ_per_mol": 519, "log10_of_the_prefactor_of_exp(−ΔH/RT)_per_s": 17.4}}, "400 °C": {"log10_of_the_rate_per_s": {"ωB97M-V": -22.9, "PBE0-D3(BJ)": -21.8, "r²SCAN-D4": -21.4, "ωB97M(2)": -22.5, "CCSD(T)": -21.8}, "spread_across_methods_in_powers_of_ten": 1.5, "in_ωB97M-V": {"set_by": "the products' parting", "ΔH_kJ_per_mol": 520, "log10_of_the_prefactor_of_exp(−ΔH/RT)_per_s": 17.4}}}, "species": [{"species": "B(CF3)Cl2", "name": "dichloro(trifluoromethyl)borane", "formula": "CBCl2F3", "spin": "singlet", "starts_relaxed": {"by the learned potential": 24, "by DFT, until clearly higher": 4}, "in_PBE0-D3(BJ)": {"bonds_to_the_centre": [{"ligand": "CF3", "count": 1, "distances_Å": {"B–C": 1.617}, "bond_order": 0.88, "relaxed_force_constant_N_per_m": 342, "ligand's_intrinsic_charge_e": -0.14}, {"ligand": "Cl", "count": 2, "distances_Å": {"B–Cl": 1.723}, "bond_order": 1.29, "relaxed_force_constant_N_per_m": 389, "ligand's_intrinsic_charge_e": -0.01}], "angles_degrees": {"C–B–Cl": [119], "Cl–B–Cl": [122]}, "centre's_charge_e": {"intrinsic": 0.16, "Bader": 2.04}, "dipole_moment_D": 1.55, "highest_filled_level_eV": -9.76, "orbital_gap_eV": 7.28, "zero_point_energy_kJ_per_mol": 55.2, "entropy_at_298_K_J_per_mol_K": 360, "strongest_harmonic_infrared_bands_[cm⁻¹,km/mol]": [[938, 142], [1045, 374], [1128, 232], [1178, 201], [1330, 61]], "atoms_Å": "B 0.000 0.000 0.000; F 0.007 1.318 2.022; C 0.317 0.082 1.583; F -0.401 -0.788 2.303; F 1.605 -0.133 1.873; Cl -1.598 -0.402 -0.502; Cl 1.252 0.373 -1.123"}}, {"species": "B(CF3)Cl", "name": "chloro(trifluoromethyl)boron", "formula": "CBClF3", "spin": "doublet", "⟨S²⟩_in_ωB97M-V": 0.752, "starts_relaxed": {"by the learned potential": 24, "by DFT, until clearly higher": 4}, "in_PBE0-D3(BJ)": {"bonds_to_the_centre": [{"ligand": "CF3", "count": 1, "distances_Å": {"B–C": 1.606}, "bond_order": 0.92, "relaxed_force_constant_N_per_m": 327, "ligand's_intrinsic_charge_e": -0.14}, {"ligand": "Cl", "count": 1, "distances_Å": {"B–Cl": 1.695}, "bond_order": 1.49, "relaxed_force_constant_N_per_m": 423, "ligand's_intrinsic_charge_e": 0.05}], "angles_degrees": {"C–B–Cl": [124]}, "centre's_charge_e": {"intrinsic": 0.09, "Bader": 1.4}, "centre's_intrinsic_spin_population": 0.9, "dipole_moment_D": 1.62, "highest_filled_level_eV": -6.99, "orbital_gap_eV": 4.14, "zero_point_energy_kJ_per_mol": 46.8, "entropy_at_298_K_J_per_mol_K": 337, "strongest_harmonic_infrared_bands_[cm⁻¹,km/mol]": [[612, 25], [1000, 202], [1123, 259], [1158, 252], [1304, 80]], "atoms_Å": "B 0.000 0.000 0.000; F -0.942 -0.621 -2.203; C -0.338 0.368 -1.526; F -1.121 1.448 -1.634; F 0.820 0.639 -2.157; Cl 0.342 -1.570 0.540"}}, {"species": "Cl", "name": "chlorine atom", "formula": "Cl", "smiles": "[Cl]", "spin": "doublet", "⟨S²⟩_in_ωB97M-V": 0.752}], "run_times": ["search over shapes, conformers and spins, with the learned potential OrbMol-v2, 2 runs (6 to 7 atoms): 22 to 24 s each on 4 vCPUs (AMD EPYC).", "PBE0-D3(BJ) relaxations and vibrations, in the DFT code, 3 runs (1 to 7 atoms): 5 to 278 s each on 4 vCPUs (AMD EPYC, Intel Xeon).", "single points in four functionals, with PBE0's charges and bond orders, in the DFT code, 3 runs (1 to 7 atoms): 7 to 64 s each on 4 vCPUs (AMD EPYC, Intel Xeon).", "CCSD(T) in a triple-zeta basis, and MP2 in a quadruple-zeta one, in the DFT code, 2 runs (6 to 7 atoms): 71 to 126 s each on 8 vCPUs (AMD EPYC, Intel Xeon).", "CCSD(T) in a triple-zeta basis, and MP2 in a quadruple-zeta one, in the DFT code (1 atoms): 4 s on 4 vCPUs (AMD EPYC).", "PBE0-D3(BJ) single points of the two unrelaxed fragments, in the DFT code (6 atoms): 9 s on 4 vCPUs (AMD EPYC)."]}